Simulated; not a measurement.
{"formula": "Na3Y3TeS8", "space_group": "R-3m", "property": "band gap", "method": {"name": "HSE06, without phonons or spin–orbit coupling, but for the values that name the coupling", "program": "dft", "known_error": "In our tests on 150 semiconductors to which it gave 1 to 4 eV, HSE06 missed the measured gap by 0.3 eV on average, and was up to about 1 eV too narrow in ionic ones."}, "notes": ["HSE06's band edges were sought on its k-mesh, at points where the ground state's bands lie at or near their edges, and where its own levels pointed to a narrower gap. So a place that symmetry doesn't fix is usually taken from those bands, and is only rough.", "The change that spin–orbit coupling makes to the gap is from HSE06 made self-consistent with it.", "In our tests on 16 gaps under 4 eV, HSE06 with the coupling was 0.2 eV narrower than measured on average, and it can be 1 eV narrower in an ionic crystal.", "Coordinates of k are in the reciprocal axes of the conventional cell."], "values": {"band_gap_eV": 2.45, "gap_type": "indirect", "valence_top_at": "near k = (0.2, 0.4, 1)", "conduction_bottom_at": "zone-boundary point k = (0.5, 0, 0.5)", "least_direct_gap_eV": 2.65, "least_direct_gap_at": "zone-boundary point k = (0.5, 0, 0.5)", "band_gap_with_spin_orbit_eV": 2.37, "least_direct_gap_with_spin_orbit_eV": 2.58}, "structure": {"cell": {"a": 7.916, "c": 19.947}, "sites": [["Na", "9d", 0.5, 0, 0.5], ["Y", "9e", 0.5, 0, 0], ["Te", "3a", 0, 0, 0], ["S", "6c", 0, 0, 0.2577], ["S", "18h", 0.1621, 0.8379, 0.0744]], "relaxed_in": "r²SCAN", "starting_structure": "a calculated one from the Alexandria database"}, "ground_state": {"method": "r²SCAN", "program": "dft", "energy_above_hull_meV_per_atom": 17, "band_gap_eV": 2.08, "band_gap_with_spin_orbit_eV": 2.01, "magnetic_order": "none"}, "run_times": {"this_property": ["HSE06 single point with band energies, 2 runs (15 atoms): 23 s (16 k-points, bands at 2 k-points) and 26 s (3×3×3 k-mesh, bands at 4 k-points) on 16 vCPUs (Intel Xeon).", "HSE06+SOC single point with band energies (15 atoms, 16 k-points, bands at 2 k-points): 2.8 min on 16 vCPUs (Intel Xeon).", "Together these used 58 vCPU-minutes."]}}